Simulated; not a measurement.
{"formula": "AgCr2Te4", "space_group": "Fd-3m", "property": "phonon-limited electrical resistivity", "method": {"name": "Harmonic phonons and their coupling to each spin's electrons by linear response in PBEsol, without spin–orbit coupling, and then the Boltzmann equation with the spins held in the ground state's order, whose result our own script scales to the converged plasma energies", "program": "dft", "known_error": "It leaves out magnons and disorder of the spins, and in our tests it gave 0.24 to 0.79 times the measured resistivities of seven magnets that are ordered at 300 K, and Fe's current a polarisation of 21%, against 77% measured in a film (arXiv:2412.20531)."}, "notes": ["The mesh of phonons stands for a supercell 11 Å wide.", "The current is shared between the spins by Ziman's formula, as if only phonons scattered, and no collision flipped a spin.", "Magnons and disorder of the spins are left out. They add to the resistivity and mix the two spins' currents, the more so the nearer the ordering temperature is, which isn't calculated here.", "A magnet's phonons are interpolated plainly, with no correction from the mesh for the Fermi surface, which can put λ a fifth or more off.", "These numbers are for spins that are held in order, which can itself make directions differ. If the real crystal orders only below 300 K, or not at all, then at 300 K its current isn't polarised, and any disordered moments may scatter more than the phonons do.", "It's in PBEsol since the DFT code's linear response in r²SCAN doesn't take magnets.", "The remaining notes are on the crystal's structure and ground state.", "r²SCAN+rVV10 can give a metal moments that are too large, or that the real one lacks, and can choose the wrong order."], "structure": {"origin_choice": 2, "cell": {"a": 11.422}, "sites": [["Ag", "8a", 0.125, 0.125, 0.125], ["Cr", "16d", 0.5, 0.5, 0.5], ["Te", "32e", 0.2618, 0.2618, 0.2618]], "relaxed_in": "r²SCAN+rVV10", "starting_structure": "a measured one from the Crystallography Open Database"}, "values": {"resistivity_300K_microohm_cm": 61, "current_weighted_mean_free_path_300K_nm": 9.4, "currents_spin_polarisation_towards_the_majority_percent": -52, "carriers_by_spin": {"majority": {"plasma_energy_eV": 1.7, "states_at_fermi_level_per_eV_per_atom": 0.3, "electron_phonon_coupling_lambda": 0.62, "transport_electron_phonon_coupling": 0.62}, "minority": {"plasma_energy_eV": 1.7, "states_at_fermi_level_per_eV_per_atom": 0.11, "electron_phonon_coupling_lambda": 0.2, "transport_electron_phonon_coupling": 0.2}}}, "ground_state": {"method": "r²SCAN+rVV10", "program": "dft", "energy_above_hull_meV_per_atom": 0, "magnetic_order": "ferromagnetic"}, "notes_on_the_results": {"notes": ["The values aren't for the structure given, but for the one to which it relaxes again in PBEsol without dispersion forces, where its volume is 3.7% smaller. The moments within its atoms' spheres are 11% below the ground state's, and its net moment is 5.50 μB per formula unit, against the ground state's 5.64.", "Any mean free path isn't scaled to the converged plasma energies, and its convergence wasn't checked. With an eighth of the points on the mesh for the Fermi surface, the resistivity differs by 4%. For any spin that carries much of the current, the full mesh's density of states is within 3% of the converged one. The phonons' own mesh wasn't refined. At q = (0.5, 0.5, 0.5) in the reciprocal axes of the cell that is given, where a distortion would double the primitive cell, the phonons are merely interpolated, so an instability there could be missed.", "The remaining notes are on the crystal's structure and ground state.", "Spin–orbit coupling takes the ground state's density of states at the Fermi level from 0.37 to 0.29 per eV per atom."]}, "run_times": {"this_property": ["PBEsol single point, 2 runs (14 atoms, spin-polarised): 10 s (3×3×3 k-mesh) and 21 s (7×7×7 k-mesh) on 4 vCPUs (AMD EPYC).", "PBEsol relaxation (14 atoms, 5×5×5 k-mesh, spin-polarised, 5 steps): 14 s on 16 vCPUs (AMD EPYC).", "PBEsol DFPT electron–phonon coupling with its ground state and Boltzmann resistivity (14 atoms, 108 k-points, 4-point q-mesh, 2,048-point fine k- and q-mesh, spin-polarised): 72 min on 60 vCPUs (Intel Xeon).", "Together these used 72 vCPU-hours."]}}